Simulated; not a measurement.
{"formula": "Nb6NiRu", "space_group": "I4/mmm", "property": "optical response and colour of a metal", "method": {"name": "r²SCAN", "program": "dft", "known_error": "In our tests on 21 metals, its reflectance near 633 nm missed the measured one by 4 percentage points in the median, but by 19 to 28 in copper, TiN and AuAl₂, and in an earlier test by 38 in VN."}, "notes": ["The spectrum is that of independent particles, without local fields or spin–orbit coupling. The free electrons' damping isn't calculated, but taken as 0.1 eV. The transitions between bands are smeared by 0.1 eV, and their lifetimes, which would smooth peaks and dips, are left out.", "A reflectance is a flat surface's at normal incidence, and the colour is that of its mirror reflection in daylight. They and ε are means over polarisations. The film is free-standing and has that mean ε, and the sunlight is AM1.5G. The sphere is far smaller than the wavelength, and a value for a range is a mean over photon energy.", "The lowest plasmon is taken as the first energy at which ε₁ rises through zero with an ε₂ under 2, or under 5 if that zero is sharp. The strongest peak of energy loss can lie far higher. Over 8 eV ε₁ often grazes zero, so the plasmon can be many eV wide, and another zero could have counted. Its energy hasn't been tested against measurement."], "values": {"unscreened_plasma_energy_of_free_electrons_eV": 4.35, "least_unscreened_plasma_energy_over_polarisations_eV": 3.43, "polarisation_of_plasmon_and_onset": "across c", "lowest_plasmon_eV": 11.74, "interband_onset_eV": null, "reflectance_percent": {"450 nm": 59, "550 nm": 66, "633 nm": 67, "650 nm": 67}, "permittivity_at_633_nm": {"ε1": -9.8, "ε2": 33}, "interband_ε2": {"0.5 eV": 102, "0.75 eV": 94, "1 eV": 69, "1.25 eV": 59, "1.5 eV": 50, "2 eV": 32, "3 eV": 19, "5 eV": 15}, "plasmonic_quality_−ε1/ε2_at_633_nm": 0.3, "colour_CIELAB": {"L*": 85, "a*": -1, "b*": 6, "C*": 6}, "sunlight_absorbed_by_an_opaque_piece_percent": 31, "daylight_through_a_10_nm_film_percent": 14, "width_of_hyperbolic_range_eV": 0.0, "absorption_of_a_small_sphere_in_water_um2_per_um3": {"400 to 700 nm": 11, "700 to 1350 nm": 2.7}, "mean_interband_ε2_from_800_to_2500_nm": 73}, "structure": {"cell": {"a": 4.572, "c": 12.696}, "sites": [["Nb", "4e", 0, 0, 0.2494], ["Nb", "8g", 0, 0.5, 0.1213], ["Ni", "2a", 0, 0, 0], ["Ru", "2b", 0, 0, 0.5]], "relaxed_in": "r²SCAN", "starting_structure": "a calculated one from the Alexandria database"}, "ground_state": {"method": "r²SCAN", "program": "dft", "energy_above_hull_meV_per_atom": 102, "magnetic_order": "none"}, "notes_on_the_results": {"notes": ["The free electrons' plasma energy is 4.35 eV (4.7 across c and 3.4 along c). The plasmon is given for light polarised across c, where the crystal conducts best. With the transitions between bands, the lowest plasmon lies at 11.74 eV, where that polarisation's ε₁ rises through zero and ε₂, with the free electrons' part, is 1.4.", "For light polarised across c, the ε₂ of the transitions between bands is already over 1 at 0.3 eV, the lowest energy that is looked at, so no onset is given. A clear window, in which it stays under 1 just above the plasmon, is looked for only where the plasmon lies under 5 eV.", "The absorption of a small sphere of it in water has no strong, clear peak between 0.5 and 5 eV, but rises to 35 μm² per μm³ by 5 eV. The sphere's plasmon needs ε₁ near −3.5 and a small ε₂.", "From 3.37 eV to 3.55 eV, ε₁ is negative for one polarisation and positive for another. But to count as hyperbolic it has to be larger in size than ε₂ in both, and no such range is 0.05 eV wide. Within that stretch it comes nearest at 3.48 eV, where ε is −4.3 + 16i across c and 0.47 + 19i along c."]}, "run_times": {"this_property": ["r²SCAN single point with independent-particle optics (8 atoms, 512 k-points, 137 bands, k·p interpolation between the k-points): 2.5 min on 4 vCPUs (Intel Xeon)."]}}